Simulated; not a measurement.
{"series": "Guests put into the same voids of amorphous TiB₂, in which only the guest changes", "guest": "Hf", "host": "amorphous TiB₂", "what": "One extra Hf atom, put in turn into each cell's roomiest void and the roomiest that lies 4.5 Å or more from that, and the lowest way that was found out of the place in which it comes to rest. That can be the site of a host atom, which it has pushed away. These are single hops, often uphill or with neighbours moving too, and not a path across the film.", "method": "Plane-wave PAW DFT in our DFT code, in neutral cells at the host's own lattice, with a Gaussian smearing of 0.1 eV and no vibrational terms. r²SCAN relaxed the atoms to about 0.025 eV/Å, and ran climbing-image elastic bands to 0.06, at the one k-point (¼, ¼, ¼) and without the program's default test that a top has only one unstable direction. Its energies are single points with a search for lower electronic states, on a shifted 2×2×2 mesh, with a smooth cutoff centred on 510 eV, and are extrapolated to no smearing. PBEsol and RPBE have the same structures, scaled to the host's volume in that functional, with no relaxation or search of their own, so a very low barrier can come out negative. They start from r²SCAN's state, or for a foreign guest from V to Ni afresh, with a moment on it.", "search": "The learned potential PET-MAD-S 1.6 let the guest fall, up to six times, to any lower state that it found within 2 Å or behind a barrier under 0.3 eV. It then pulled it in up to 16 directions until it rested in a well 2 Å or more away, and relaxed up to six of those paths. r²SCAN ran up to four of the lowest. From r²SCAN's start, another learned potential then made bands to up to 32 points around the guest, and r²SCAN ran up to three of the lowest. Where r²SCAN met a lower start, both searches proposed again from there, for up to six rounds in all. r²SCAN's lowest band from the last start that moves the guest 1.8 Å or more is given, with any that ends in a well preferred.", "definitions": "The solution energy is the cell's with the guest, less the host's and that of an atom of the guest's element. Where the host relaxed to a lower state once the guest was taken out, that state is the reference (host_settled_by_eV). The barrier is the path's top over its start, and the top over the element is the sum of those two. Any settling of the glass along the path counts in its top and end. An element's reference is its crystal, relaxed in each functional: hexagonal close-packed Hf. A rate is (kT/h) exp(−barrier/kT), with that prefactor assumed, for a guest that is already at the start. It ignores the hop back, and so is no rate of diffusion. Neighbours lie within 0.45 Å of the sum of the two covalent radii. Charges and volumes are Bader's, and are null where the program warned of unstable basins at or beside the guest, and for Be, whose charges proved erratic. Moments are Hirshfeld's, and in a host that is otherwise no magnet a small one on the cell alone may be an artefact. atoms_near lists those within 3.6 Å of the guest, by their x, y and z from it in Å. band is at the one k-point, and gives each image's distance of the guest from its start in Å, and its energy in eV. Of the other bands, an unfinished one was usually stopped as too high, so its top is no saddle, and one to no well ends under 0.05 eV below its top. band's_warnings are the program's own codes. estimated_change_at_a_relaxed_volume_eV comes from the pressures and the bulk modulus, and isn't included in any value.", "lab_check": "This missed its check. It rests on three loose measurements of Cu's activation energy, with a mark of 25% on average. The last probably includes the energy of solution, and our mean top over the element is 58% under it. We found no value that we could use for amorphous Ta–N, Ta–Si–N, Ti–Si–N, W–N or a carbide. In 32 scored cases in metallic glasses the same barrier was on average 53% off, and too low in all. So these single hops' barriers and rates shouldn't be taken for those of long-range diffusion. No solution energy was checked.", "known_errors": "Sites differ, so in nitrides and carbides a case's mean solution energy has a standard error of about 0.24 eV (34% of its typical size), and its mean barrier one of 0.23 eV (18%). In other hosts those are 0.16 eV (26%) and 0.18 eV (16%). A missed path leaves a barrier too high, and a missed site leaves a solution energy too high and usually its barrier too low. A settling of the glass that no run exposed counts as binding, and leaves a solution energy too low. The later rounds of the search lowered the first round's top by over 0.1 eV in 161 of 791 voids. In 5% of hops the motion across the top is chiefly the host's, so the barrier of the guest's own step may differ. In 15 cases, a search twice as hard from another seed moved 90 solution energies by a mean of 0.24 eV (31% of their mean size): 22 down and 14 up by over 0.1 eV, and at worst by 2.0. It moved 88 barriers by a mean of 0.29 eV (22% of their mean size): 22 down and 24 up by over 0.1 eV, and at worst by 2.5. It moved those 15 cases' mean barriers by a mean of 0.16 eV (12% of their mean size). Going from the one k-point to the mesh moved 1309 barriers of voids and vacancies by a mean of 0.05 eV (5% of their mean size), and a 3×3×3 mesh then moved 16 voids' barriers by a mean of 0.02 eV (1% of their mean size). VASP's r²SCAN, on the same structures, differed from 23 barriers by a mean of 0.005 eV (0.5% of their mean size). The test of a top's order left 13 voids' barriers unchanged, 12 of them in metallic glasses. Three more, in trial cells of nitrides, gave no comparison, as the repeat found a lower start. No larger cell was tried.", "the_host": {"cells": "3 periodic cells with no surface, chosen from four or five for a low energy and no strong Bragg peak, though so small a cell can be partly ordered or demixed. Learned potentials quenched them from the melt (NEP89, under 1 GPa, at about 100 and 500 K/ps). The learned PET-MAD-S 1.6 annealed each briefly and kept whichever of 450 or more local disturbances, swaps of unlike atoms among them, lowered it, and r²SCAN relaxed it to about zero stress. Such a glass can still settle further, and a deposited film can be more porous, less pure or crystalline.", "atoms_in_a_cell": {"B": 80, "Ti": 40}, "in_r²SCAN_without_spin": {"density_g_cm3": 4.17, "one_cell's_rough_bulk_modulus_GPa": 210, "states_at_the_Fermi_level_per_eV_and_atom": 0.28, "mean_Bader_charges_e": {"B": -0.72, "Ti": 1.43}}}, "over_the_voids": {"solution_energy_eV": {"count": 6, "mean": {"PBEsol": -1.4, "RPBE": -1.0}, "r²SCAN's_range": [0.85], "r²SCAN's_standard_error": 0.87, "methods'_agreement_beyond_0.05_eV": {"on_each_member's_sign": {"agree": 5, "disagree": 1}, "on_each_pair's_order": {"agree": 14, "disagree": 0, "too_close_to_tell": 1}}}, "barrier_eV": {"count": 5, "mean": {"r²SCAN": 2.27, "PBEsol": 2.35, "RPBE": 2.16}, "r²SCAN's_range": [0.7], "r²SCAN's_standard_error": 0.64, "methods'_agreement_beyond_0.05_eV": {"on_each_member's_sign": {"agree": 5, "disagree": 0}, "on_each_pair's_order": {"agree": 10, "disagree": 0}}}, "top_over_the_element_eV": {"count": 5, "mean": {"PBEsol": 1.73, "RPBE": 1.89}, "r²SCAN's_standard_error": 0.79, "methods'_agreement_beyond_0.05_eV": {"on_each_member's_sign": {"agree": 4, "disagree": 0, "too_close_to_tell": 1}, "on_each_pair's_order": {"agree": 9, "disagree": 0, "too_close_to_tell": 1}}}}, "voids": [{"cell": 1, "no_barrier": "The search confirmed no path to another well. That sets no bound on its barrier.", "doubts": ["Some of these results are doubtful; see the notes after them."], "solution_energy_eV": {"PBEsol": -5.28, "RPBE": -4.67}, "host_settled_by_eV": {"r²SCAN": 0.66}, "in_r²SCAN": {"start's_distance_from_the_void_Å": 0.9, "at_the_start": {"neighbours": {"B": {"count": 11, "shortest_Å": 2.39, "mean_Å": 2.5}, "Ti": {"count": 9, "shortest_Å": 2.94, "mean_Å": 3.17}}, "charge_e": 1.68, "volume_Å³": 11.9, "moment_μB": 0.0}, "host_atoms_displaced_over_1_Å_at_the_start": {"B": 4}, "rise_in_the_cell's_pressure_on_insertion_GPa": 1.19, "estimated_change_at_a_relaxed_volume_eV": {"solution_energy": -0.07}}, "notes_on_the_results": {"doubts": ["The host settled by 0.7 eV around this guest, so its cell is no longer quite the one that other guests met."]}}, {"cell": 1, "took_the_site_of_a_host_atom": "B", "barrier_eV": {"PBEsol": 2.12, "RPBE": 1.94}, "end_over_start_eV": {"PBEsol": 1.95, "RPBE": 1.81}, "log10_of_the_hop's_rate_per_s": {"100 °C": {"r²SCAN": -15.1, "PBEsol": -15.8, "RPBE": -13.3, "spread": 2.5}, "400 °C": {"r²SCAN": -2.4, "PBEsol": -2.8, "RPBE": -1.4, "spread": 1.4}}, "host_settled_by_eV": {"r²SCAN": 0.19}, "in_r²SCAN": {"start's_distance_from_the_void_Å": 0.9, "at_the_start": {"neighbours": {"B": {"count": 10, "shortest_Å": 2.3, "mean_Å": 2.54}, "Ti": {"count": 9, "shortest_Å": 2.81, "mean_Å": 3.21}}, "charge_e": 1.47, "volume_Å³": 13.3, "moment_μB": 0.0}, "host_atoms_displaced_over_1_Å_at_the_start": {"B": 6}, "rise_in_the_cell's_pressure_on_insertion_GPa": 2.19, "estimated_change_at_a_relaxed_volume_eV": {"solution_energy": -0.23, "barrier": -0.13}, "at_the_top": {"neighbours": {"B": {"count": 13, "shortest_Å": 2.25, "mean_Å": 2.56}, "Ti": {"count": 6, "shortest_Å": 2.66, "mean_Å": 3.25}}, "charge_e": 1.55, "volume_Å³": 12.0, "moment_μB": 0.0}, "moving_most_across_the_top": "B, 2.4 Å from the guest", "at_the_end": {"neighbours": {"B": {"count": 12, "shortest_Å": 2.26, "mean_Å": 2.53}, "Ti": {"count": 6, "shortest_Å": 2.6, "mean_Å": 3.2}}, "charge_e": 1.55, "volume_Å³": 12.0, "moment_μB": 0.0}, "jump_Å": 2.14, "neighbours_left_behind": 10, "other_atoms_that_moved_over_1_Å": ["B 2.1", "B 1.6", "B 1.2", "B 1.2"], "band": [[0.0, 0.0], [0.3, 0.37], [1.2, 1.63], [1.2, 1.49], [1.6, 1.35], [2.0, 2.2], [2.1, 1.97]], "moved_with_spin": false, "rise_in_the_cell's_pressure_from_start_to_top_GPa": 0.87}}, {"cell": 2, "doubts": ["Some of these results are doubtful; see the notes after them."], "solution_energy_eV": {"r²SCAN": 0.12, "PBEsol": -0.28, "RPBE": 0.18}, "barrier_eV": {"r²SCAN": 0.7, "PBEsol": 0.64, "RPBE": 0.62}, "top_over_the_element_eV": {"r²SCAN": 0.82, "PBEsol": 0.36, "RPBE": 0.8}, "end_over_start_eV": {"r²SCAN": -0.92, "PBEsol": -0.85, "RPBE": -0.89}, "log10_of_the_hop's_rate_per_s": {"100 °C": {"r²SCAN": 3.5, "PBEsol": 4.3, "RPBE": 4.5, "spread": 1.0}, "400 °C": {"r²SCAN": 7.9, "PBEsol": 8.4, "RPBE": 8.5, "spread": 0.6}}, "host_settled_by_eV": {"r²SCAN": 0.52}, "in_r²SCAN": {"start's_distance_from_the_void_Å": 1.0, "at_the_start": {"neighbours": {"B": {"count": 8, "shortest_Å": 2.31, "mean_Å": 2.55}, "Ti": {"count": 9, "shortest_Å": 2.78, "mean_Å": 3.2}}, "charge_e": 1.39, "volume_Å³": 14.5, "moment_μB": 0.1, "cell's_moment_μB": 0.5}, "host_atoms_displaced_over_1_Å_at_the_start": {"B": 3, "Ti": 1}, "rise_in_the_cell's_pressure_on_insertion_GPa": 2.03, "estimated_change_at_a_relaxed_volume_eV": {"solution_energy": 0.0, "barrier": -0.01}, "at_the_top": {"neighbours": {"B": {"count": 8, "shortest_Å": 2.24, "mean_Å": 2.52}, "Ti": {"count": 7, "shortest_Å": 2.47, "mean_Å": 3.14}}, "charge_e": 1.36, "volume_Å³": 13.8, "moment_μB": 0.0}, "moving_most_across_the_top": "B, 4.4 Å from the guest", "at_the_end": {"neighbours": {"B": {"count": 11, "shortest_Å": 2.35, "mean_Å": 2.52}, "Ti": {"count": 7, "shortest_Å": 2.68, "mean_Å": 3.14}}, "charge_e": 1.53, "volume_Å³": 12.7, "moment_μB": 0.0}, "jump_Å": 2.02, "neighbours_left_behind": 10, "other_atoms_that_moved_over_1_Å": ["B 2.3", "B 1.6", "B 1.2"], "band": [[0.0, 0.0], [0.2, 0.15], [0.8, 0.62], [1.2, 0.25], [1.4, 0.23], [1.8, 0.52], [2.1, -0.82], [2.1, -1.13], [2.0, -0.91], [2.0, -0.77], [2.0, -1.01]], "band's_warnings": ["neb_end_point"], "other_bands'_tops_eV": ["0.62"], "moved_with_spin": false, "rise_in_the_cell's_pressure_from_start_to_top_GPa": 0.25}, "notes_on_the_results": {"doubts": ["The host settled by 0.5 eV around this guest, so its cell is no longer quite the one that other guests met."]}}, {"cell": 2, "doubts": ["Some of these results are doubtful; see the notes after them."], "solution_energy_eV": {"r²SCAN": -0.33, "PBEsol": -0.73, "RPBE": -0.24}, "barrier_eV": {"r²SCAN": 1.39, "PBEsol": 1.31, "RPBE": 1.28}, "top_over_the_element_eV": {"r²SCAN": 1.05, "PBEsol": 0.58, "RPBE": 1.04}, "end_over_start_eV": {"r²SCAN": 1.02, "PBEsol": 1.08, "RPBE": 0.97}, "log10_of_the_hop's_rate_per_s": {"100 °C": {"r²SCAN": -5.9, "PBEsol": -4.8, "RPBE": -4.4, "spread": 1.5}, "400 °C": {"r²SCAN": 2.7, "PBEsol": 3.3, "RPBE": 3.6, "spread": 0.9}}, "host_settled_by_eV": {"r²SCAN": 0.52}, "in_r²SCAN": {"start's_distance_from_the_void_Å": 0.8, "at_the_start": {"neighbours": {"B": {"count": 11, "shortest_Å": 2.27, "mean_Å": 2.51}, "Ti": {"count": 6, "shortest_Å": 2.56, "mean_Å": 3.12}}, "charge_e": 1.52, "volume_Å³": 12.3, "moment_μB": 0.0, "atoms_near": "B -0.73 1.51 -1.54; B -0.81 2.14 0.04; B 2.26 -0.11 0.40; B 0.68 0.74 -2.12; B 2.00 0.95 -0.93; B -1.11 -2.01 0.95; Ti 1.21 -2.12 0.77; B -0.45 1.97 1.64; B -0.74 -2.40 -0.76; B 0.61 -1.97 -1.67; B 1.52 -0.11 2.19; Ti -2.56 0.41 1.18; B -2.41 -1.61 -0.38; Ti 1.90 2.20 1.18; Ti -2.05 -0.18 -2.44; B 0.57 1.31 3.07; Ti 0.93 3.07 -1.37; Ti 2.75 -1.44 -1.59; B 0.96 -1.77 2.95"}, "host_atoms_displaced_over_1_Å_at_the_start": {"B": 2}, "rise_in_the_cell's_pressure_on_insertion_GPa": 2.24, "estimated_change_at_a_relaxed_volume_eV": {"solution_energy": -0.01, "barrier": 0.01}, "at_the_top": {"neighbours": {"B": {"count": 9, "shortest_Å": 2.26, "mean_Å": 2.61}, "Ti": {"count": 4, "shortest_Å": 2.56, "mean_Å": 2.84}}, "charge_e": 1.36, "volume_Å³": 13.9, "moment_μB": 0.0}, "moving_most_across_the_top": "the guest", "at_the_end": {"neighbours": {"B": {"count": 10, "shortest_Å": 2.26, "mean_Å": 2.6}, "Ti": {"count": 5, "shortest_Å": 2.56, "mean_Å": 2.96}}, "charge_e": 1.43, "volume_Å³": 13.1, "moment_μB": 0.0}, "jump_Å": 2.22, "neighbours_left_behind": 10, "other_atoms_that_moved_over_1_Å": ["B 1.2"], "band": [[0.0, 0.0], [0.1, 0.32], [0.1, 0.19], [0.2, 0.63], [0.7, 1.04], [1.4, 1.31], [2.0, 1.02], [2.2, 0.88]], "other_bands'_tops_eV": ["1.31", "1.46 (unfinished)", "3.76 (unfinished)", "6.28 (unfinished)"], "moved_with_spin": false, "rise_in_the_cell's_pressure_from_start_to_top_GPa": -0.21}, "notes_on_the_results": {"doubts": ["The host settled by 0.5 eV around this guest, so its cell is no longer quite the one that other guests met."]}}, {"cell": 3, "solution_energy_eV": {"r²SCAN": 0.85, "PBEsol": 0.86, "RPBE": 0.8}, "barrier_eV": {"r²SCAN": 2.74, "PBEsol": 3.02, "RPBE": 2.72}, "top_over_the_element_eV": {"r²SCAN": 3.59, "PBEsol": 3.88, "RPBE": 3.52}, "end_over_start_eV": {"r²SCAN": 2.39, "PBEsol": 2.72, "RPBE": 2.45}, "log10_of_the_hop's_rate_per_s": {"100 °C": {"r²SCAN": -24.1, "PBEsol": -27.9, "RPBE": -23.8, "spread": 4.1}, "400 °C": {"r²SCAN": -7.4, "PBEsol": -9.4, "RPBE": -7.2, "spread": 2.2}}, "in_r²SCAN": {"start's_distance_from_the_void_Å": 1.7, "at_the_start": {"neighbours": {"B": {"count": 8, "shortest_Å": 2.44, "mean_Å": 2.61}, "Ti": {"count": 8, "shortest_Å": 2.7, "mean_Å": 3.05}}, "charge_e": 1.32, "volume_Å³": 14.5, "moment_μB": 0.0}, "host_atoms_displaced_over_1_Å_at_the_start": {"B": 3, "Ti": 1}, "rise_in_the_cell's_pressure_on_insertion_GPa": 4.55, "estimated_change_at_a_relaxed_volume_eV": {"solution_energy": -0.35, "barrier": -0.38}, "at_the_top": {"neighbours": {"B": {"count": 4, "shortest_Å": 2.22, "mean_Å": 2.35}, "Ti": {"count": 9, "shortest_Å": 2.59, "mean_Å": 3.15}}, "charge_e": 1.29, "volume_Å³": 15.7, "moment_μB": 0.0}, "moving_most_across_the_top": "the guest", "at_the_end": {"neighbours": {"B": {"count": 8, "shortest_Å": 2.29, "mean_Å": 2.53}, "Ti": {"count": 10, "shortest_Å": 2.46, "mean_Å": 3.2}}, "charge_e": 1.4, "volume_Å³": 13.4, "moment_μB": 0.0}, "jump_Å": 2.61, "neighbours_left_behind": 8, "other_atoms_that_moved_over_1_Å": ["Ti 1.9"], "band": [[0.0, 0.0], [0.1, 0.02], [0.3, 0.23], [0.3, 0.61], [0.4, 0.96], [0.6, 1.41], [1.0, 2.27], [1.4, 2.77], [2.0, 2.51], [2.3, 2.46], [2.6, 2.51]], "band's_warnings": ["neb_end_point"], "other_bands'_tops_eV": ["2.77", "5.50 (unfinished)", "6.09 (unfinished)", "6.27 (unfinished)"], "moved_with_spin": false, "rise_in_the_cell's_pressure_from_start_to_top_GPa": 2.07}}, {"cell": 3, "took_the_site_of_a_host_atom": "B", "doubts": ["Some of these results are doubtful; see the notes after them."], "log10_of_the_hop's_rate_per_s": {"100 °C": {"r²SCAN": -46.9, "PBEsol": -49.9, "RPBE": -44.4, "spread": 5.5}, "400 °C": {"r²SCAN": -20.0, "PBEsol": -21.6, "RPBE": -18.6, "spread": 3.0}}, "in_r²SCAN": {"start's_distance_from_the_void_Å": 0.9, "at_the_start": {"neighbours": {"B": {"count": 12, "shortest_Å": 2.31, "mean_Å": 2.57}, "Ti": {"count": 8, "shortest_Å": 2.92, "mean_Å": 3.17}}, "charge_e": 1.69, "volume_Å³": 12.2, "moment_μB": 0.0}, "host_atoms_displaced_over_1_Å_at_the_start": {"B": 3, "Ti": 1}, "rise_in_the_cell's_pressure_on_insertion_GPa": 2.85, "estimated_change_at_a_relaxed_volume_eV": {"solution_energy": -0.14, "barrier": -0.25}, "at_the_top": {"neighbours": {"B": {"count": 10, "shortest_Å": 2.25, "mean_Å": 2.45}, "Ti": {"count": 7, "shortest_Å": 2.55, "mean_Å": 3.2}}, "charge_e": 1.53, "volume_Å³": 12.6, "moment_μB": 0.0}, "moving_most_across_the_top": "B, 2.6 Å from the guest", "at_the_end": {"neighbours": {"B": {"count": 8, "shortest_Å": 2.25, "mean_Å": 2.4}, "Ti": {"count": 8, "shortest_Å": 2.92, "mean_Å": 3.33}}, "charge_e": 1.63, "volume_Å³": 12.7, "moment_μB": 0.0}, "jump_Å": 2.52, "neighbours_left_behind": 12, "other_atoms_that_moved_over_1_Å": ["Ti 1.7", "B 1.4", "Ti 1.3", "B 1.3", "B 1.2", "B 1.2"], "band": [[0.0, 0.0], [0.1, 1.55], [1.3, 4.15], [1.6, 4.52], [1.5, 3.46], [1.2, 1.65], [0.9, 0.41], [0.9, 0.64], [1.6, 2.13], [2.2, 2.73], [2.5, 2.41]], "band's_warnings": ["neb_end_point"], "other_bands'_tops_eV": ["4.59", "6.87 (unfinished)"], "moved_with_spin": false, "rise_in_the_cell's_pressure_from_start_to_top_GPa": 1.97}, "notes_on_the_results": {"doubts": ["The motion across the top is chiefly that of other atoms, so the barrier of the hopping atom's own step may differ."]}}], "run_times": ["a search for paths on the learned potential PET-MAD-S 1.6 (121 atoms): 5,281 s on 16 vCPUs (Intel Xeon).", "r²SCAN relaxations and elastic bands in our DFT code, for a guest in a void, 12 runs (121 atoms): 9 to 71 s each on one H100.", "searches for saddles and their ends with a learned potential, and not DFT, 6 runs (121 atoms): 15 to 67 s each on one shared H100.", "a search for paths on the learned potential PET-MAD-S 1.6, 3 runs (121 atoms): 416 to 2,601 s each on 4 vCPUs (AMD EPYC).", "searches for lower electronic states, and single points in r²SCAN, PBEsol and RPBE, in our DFT code, 11 runs (120 to 121 atoms): 21 to 78 s each on one H100.", "r²SCAN relaxation of an element's crystal in our DFT code (2 atoms): 15 s on 8 vCPUs (AMD EPYC).", "PBEsol relaxation of an element's crystal in our DFT code (2 atoms): 10 s on 8 vCPUs (AMD EPYC).", "RPBE relaxation of an element's crystal in our DFT code (2 atoms): 11 s on 8 vCPUs (AMD EPYC).", "searches for lower electronic states, and single points in r²SCAN, PBEsol and RPBE, in our DFT code, 2 runs (120 atoms): 23 to 28 s each on one H200."]}